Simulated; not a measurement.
{"formula": "Y6CoZn5", "space_group": "Immm", "property": "electric field gradients and quadrupole couplings", "method": {"name": "r²SCAN", "program": "dft", "known_error": "In our tests on 74 crystals, none a known magnet or with a U, 83 quadrupole couplings lay typically 10% from the measured ones, but small ones can be far off, and in four salts with nearly degenerate d orbitals Fe's Mössbauer splittings were mostly 1.6 to 3 times too large."}, "notes": ["The gradients are for atoms at rest. Vzz is the tensor's principal value of largest size. A coupling is the size of eQVzz/h, for the isotope's tabulated quadrupole moment Q (Stone, IAEA, INDC(NDS)-0833, 2021). A site's number counts its element's sites in the structure's order.", "The gradients are those of the magnetic state, whose order, uneven filling of the orbitals or slight distortion can give a site a gradient or an asymmetry that the structure's symmetry forbids. Where it makes a site's atoms differ, the largest is given. An NQR line leaves out the hyperfine field of that order, which would split it.", "The remaining notes are on the crystal's structure and ground state.", "r²SCAN puts the magnetic metals Cr, Fe and Co too low in energy beside many of their compounds, so one that has been made can seem unstable, most of all where that element is among its competing phases.", "r²SCAN can give a metal moments that are too large, or that the real one lacks, and can choose the wrong order."], "caution": "Some of these results are doubtful; see the notes after them.", "structure": {"cell": {"a": 4.998, "b": 7.089, "c": 14.979}, "sites": [["Y", "4g", 0, 0.2415, 0], ["Y", "8l", 0, 0.2546, 0.337], ["Co", "2b", 0, 0.5, 0.5], ["Zn", "2c", 0.5, 0.5, 0], ["Zn", "4i", 0, 0, 0.1691], ["Zn", "4j", 0.5, 0, 0.3331]], "relaxed_in": "r²SCAN", "starting_structure": "a calculated one from the Alexandria database"}, "values": {"sites": {"Y1": {"Vzz_1e21_V_per_m2": 1.07, "asymmetry": 0.7}, "Y2": {"Vzz_1e21_V_per_m2": -1.18, "asymmetry": 0.07}, "Co": {"Vzz_1e21_V_per_m2": 0.4, "asymmetry": 0.97, "Vzz_axis": "along c", "isotope": "59Co", "quadrupole_coupling_size_MHz": 4.05, "highest_NQR_line_MHz": 0.781}, "Zn1": {"Vzz_1e21_V_per_m2": -0.63, "asymmetry": 0.13, "isotope": "67Zn", "quadrupole_coupling_size_MHz": 1.86, "highest_NQR_line_MHz": 0.555}, "Zn2": {"Vzz_1e21_V_per_m2": 0.28, "asymmetry": 0.29, "isotope": "67Zn", "quadrupole_coupling_size_MHz": 0.838, "highest_NQR_line_MHz": 0.247}, "Zn3": {"Vzz_1e21_V_per_m2": -0.21, "asymmetry": 0.28, "isotope": "67Zn", "quadrupole_coupling_size_MHz": 0.622, "highest_NQR_line_MHz": 0.184}}}, "ground_state": {"method": "r²SCAN", "program": "dft", "energy_above_hull_meV_per_atom": 1, "magnetic_order": "ferrimagnetic"}, "notes_on_the_results": {"notes": ["By Löwdin's projections, Co's d orbitals hold 7.80 electrons, and dxy + dx²−y² − (dxz + dyz)/2 − dz² is +0.01, with z along the axis of Vzz. These counts move charge from anions to cations, so they compare only between sites with like neighbours, and to about 0.03 electron. A positive imbalance makes Vzz more positive, but uneven p orbitals, which aren't counted, often outweigh it.", "At Y1, Y2, Zn1, Zn2 and Zn3, a coarser mesh of k-points may change the gradient by up to a quarter, or by 0.04 × 10²¹ V/m² where it is small.", "Where the asymmetry is near 1, Vzz's sign and axis say little."]}, "run_times": {"this_property": ["r²SCAN single point with electric field gradients, 2 runs (12 atoms, spin-polarised): 37 s (320 k-points) and 57 s (960 k-points) on 16 vCPUs (AMD EPYC).", "r²SCAN single point (12 atoms, 480 k-points, spin-polarised): 29 s on 16 vCPUs (AMD EPYC).", "Together these used 33 vCPU-minutes."]}}